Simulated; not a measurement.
{"formula": "SrRuIrO6", "space_group": "P312", "property": "electronic permittivity and Born charges", "method": {"name": "HSE06 perturbation theory, with the ions held, on the structure from r²SCAN, in its magnetic order", "program": "dft", "known_error": "In our tests of HSE06 on 15 magnetic insulators, beside four in which it gave no value or didn't finish, the electronic permittivity was typically 6% from the measured one, and no crystal's mean error was much over 10%, except in two compounds of Eu, whose values were 20 and 51% too high, but no tested crystal had a moment on a 4d or 5d metal."}, "notes": ["The indices and the reflectance, at normal incidence, hold well below the gap and above the vibrations, and the polarisability is by Clausius and Mossotti's relation. A single permittivity is a mean over directions, and the single index and the reflectance follow from the mean electronic permittivity. The principal indices are listed lowest first, and the birefringence is their spread.", "Tensors have x along a and y in the plane of a and b, and a Born tensor is that of the atom at its site's listed position, with a row for each direction of the field.", "The structure's stability wasn't tested in HSE06.", "The remaining notes are on the crystal's structure and ground state.", "The ground state's two gaps alone don't show whether spin–orbit coupling has inverted the bands.", "With spin–orbit coupling a gap in r²SCAN is usually too narrow, unless the bands are inverted, so it needn't be nearer the real one than the gap without.", "The magnetic orders were compared without spin–orbit coupling, which is strong on Ru and Ir, and can change which is lowest.", "r²SCAN can choose the wrong magnetic order, or give one to a crystal that really has none."], "caution": "Some of these results are doubtful; see the notes after them.", "values": {"electronic_permittivity": 7.05, "refractive_index": 2.65, "principal_refractive_indices": [1.845, 2.978, 2.978], "birefringence": 1.133, "reflectance_below_the_gap": 0.205, "electronic_polarisability_Å3_per_formula_unit": 19.9, "electronic_permittivity_tensor": [[8.87, 0, 0], [0, 8.87, 0], [0, 0, 3.4]], "born_charges_e": [{"site": "Sr", "mean": 2.83, "tensor": [[2.51, 0, 0], [0, 2.51, 0], [0, 0, 3.47]]}, {"site": "Ru", "mean": 5.89, "tensor": [[7.49, 0, 0], [0, 7.49, 0], [0, 0, 2.69]]}, {"site": "Ir", "mean": 5.75, "tensor": [[7.53, 0, 0], [0, 7.53, 0], [0, 0, 2.19]]}, {"site": "O", "mean": -2.41, "tensor": [[-3.95, -1.44, 0.09], [-1.0, -1.9, 0.68], [-0.24, 0.55, -1.39]]}]}, "structure": {"cell": {"a": 5.259, "c": 5.211}, "sites": [["Sr", "1a", 0, 0, 0], ["Ru", "1d", "1/3", "2/3", 0.5], ["Ir", "1f", "2/3", "1/3", 0.5], ["O", "6l", 0.0018, 0.3832, 0.7017]], "relaxed_in": "r²SCAN", "starting_structure": "a calculated one from the Alexandria database"}, "ground_state": {"method": "r²SCAN", "program": "dft", "energy_above_hull_meV_per_atom": 14, "magnetic_order": "antiferromagnetic"}, "notes_on_the_results": {"notes": ["Where the gap without exact exchange is narrow or closed, as it is here, HSE06's electronic permittivity can be far off.", "Spin–orbit coupling more than halves the gap in r²SCAN, so these values, which leave it out, may be far off.", "The remaining notes are on the crystal's structure and ground state.", "Without a U, the gap in r²SCAN of a compound with moments on an open d shell can be several times too narrow."]}, "run_times": {"this_property": ["HSE06 single point (18 atoms, 48 k-points, spin-polarised): 53 s on 16 vCPUs (Intel Xeon).", "HSE06 DFPT permittivity and Born charges with their ground state (18 atoms, 48 k-points, further k-points of its own for the field's response, spin-polarised): 4.8 min on 32 vCPUs (Intel Xeon).", "Together these used 2.8 vCPU-hours."]}}